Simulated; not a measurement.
{"formula": "PbEuTe2", "space_group": "P4/mmm", "property": "magnetic ordering temperature, exchange couplings and magnons", "method": {"name": "r²SCAN+U (U = 5.4 eV on Eu) linear response, with a classical Monte Carlo", "program": "The DFT code and UppASD 6.0.2", "known_error": "It gave 0.5 to 2.9 times the measured one, and came within a quarter for none."}, "notes": ["The spins are turned slightly, with all the electrons free to relax, and the energy is mapped on E = −Σ J e·e over pairs of unit vectors, so a positive J favours parallel spins.", "The magnons are from linear spin-wave theory without anisotropy.", "The Curie–Weiss temperature is much rougher than an ordering temperature, and can have the wrong sign where couplings compete.", "A coupling's neighbours are the number of such pairs that an atom of its first site has, on average.", "With the same couplings, quantum spins S would have mean-field and Curie–Weiss temperatures (S + 1)/S times as large as these classical ones.", "The model leaves out the spins' dipolar energy, which matters where they order at a few kelvin.", "With a U the couplings and magnons may still be too strong. Classical spins order too low, which can hide that in the temperature.", "The values leave out spin–orbit coupling.", "The remaining notes are on the crystal's structure and ground state.", "r²SCAN can make the volume of a compound of divalent Eu 5% too small.", "r²SCAN puts europium's filled 4f states too high, so the real gap may be much wider than r²SCAN's.", "With spin–orbit coupling a gap in r²SCAN+rVV10 is usually too narrow, so it needn't be nearer the real one than the gap without.", "r²SCAN+rVV10 can choose the wrong magnetic order, or give one to a crystal that really has none."], "values": {"neel_temperature_K": 20, "mean_field_temperature_K": 28, "curie_weiss_temperature_K": -24, "model_keeps_the_order": true, "magnon_bandwidth_meV": 2.3, "fastest_magnon_speed_km_per_s": 1.2, "mean_spins_with_what_they_induce_μB": {"Eu": 7.02}, "chief_couplings": [{"pair": "Eu–Eu", "distance_Å": 4.61, "neighbours": 4, "spins": "half opposed", "J_meV": 0.35}, {"pair": "Eu–Eu", "distance_Å": 6.52, "neighbours": 6, "spins": "opposed", "J_meV": -1.23}, {"pair": "Eu–Eu", "distance_Å": 9.22, "neighbours": 12, "spins": "parallel", "J_meV": -0.01}]}, "structure": {"cell": {"a": 4.607, "c": 6.527}, "sites": [["Pb", "1a", 0, 0, 0], ["Eu", "1d", 0.5, 0.5, 0.5], ["Te", "1b", 0, 0, 0.5], ["Te", "1c", 0.5, 0.5, 0]], "relaxed_in": "r²SCAN+rVV10", "starting_structure": "a calculated one from the Materials Project"}, "ground_state": {"method": "r²SCAN+rVV10", "program": "dft", "energy_above_hull_meV_per_atom": 5, "magnetic_order": "antiferromagnetic"}, "notes_on_the_results": {"notes": ["Europium's couplings are weak, so they can be sensitive to the PAW data, to the U, and to the orbitals on which that acts, which here are orthogonalised pseudo-atomic ones.", "In this calculation it is an insulator.", "All of one atom's couplings add up to: Eu +7.28 meV. In such a sum each counts as positive where it favours this order. The model fades them out between 7 and 14 Å, and each sum is of the faded ones, though the chief couplings are given whole. In the model, parallel spins lie 6.7 meV per spin above this order, with the structure held.", "In the model this order is stable against every small turn, so no spiral, canting or other order lies lower.", "The response is on a k-mesh of 105 points, with a smearing of 0.05 eV."]}, "run_times": {"this_property": ["r²SCAN+U single point (8 atoms, 54 k-points, spin-polarised, light settings): 20 s on 4 vCPUs (Intel Xeon).", "r²SCAN+U single point with exchange couplings (8 atoms, 105 k-points, spin-polarised): 7.1 min on 4 vCPUs (Intel Xeon).", "UppASD, classical Heisenberg Monte Carlo temperature scan with the model's ground state and spin waves (2 spins and 80 couplings per cell, supercells of some thousands of spins): 1.9 min on 2 vCPUs (AMD EPYC).", "Together these used 34 vCPU-minutes."]}}